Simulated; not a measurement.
{"formula": "InAl3P4", "space_group": "P-43m", "property": "a dopant's or impurity's charge states, levels and formation energy", "of": {"defect": "Re on Al's site"}, "series": ["Guests on Al's site in InAl3P4 (P-43m)", "Re on Al's site in different crystals"], "results": {"r²SCAN": {"method": {"name": "r²SCAN supercell at one k-point, searched from several starting structures in PBEsol, corrected for its size, and set against HSE06's band edges, with the energies of the states that are stable or nearly so from a larger supercell of 96 atoms", "program": "VASP 6.6.1 for the supercells and the alignment of the band edges, and our DFT code for the host's permittivities, gap in HSE06 and competing phases, with our own scripts for the search, the relaxations and the size correction", "known_error": "As it's run here, against 33 measured levels of 4d and 5d metals on a site (21 in Si or Ge), this method was 0.18 eV off on average, or 14% of the gap (35% at worst), and mostly too high, where guessing mid-gap is 26% off. Any that it didn't find in the gap (5) count as at its edge. That passed our mark. The tests of the method as it's run here weren't blind: the calculation, and our rules for which values count, were refined after results on those cases had been seen, though nothing was fitted to them. Formation energies were checked only for 8 interstitial 3d metals in Si, and were 0.43 eV (16%) from measured ones on average, and mostly too low.", "formation_energies": "They are VASP's, all lowered by 0.02 eV, which is our DFT code's difference from it on single points at a charge of 0, each with its own elements. That is because VASP's PAW files here are lighter."}, "values": {"host_band_gap_in_HSE06_eV": 2.4, "stable_charges": [2, 1, 0, -1], "transition_levels": [{"charges": "+2/+1", "above_valence_band_eV": 0.42, "below_conduction_band_eV": 1.98}, {"charges": "+1/0", "above_valence_band_eV": 1.01, "below_conduction_band_eV": 1.39}, {"charges": "0/-1", "above_valence_band_eV": 2.1, "below_conduction_band_eV": 0.31}], "formation_energy_with_fermi_level_at_valence_band_top_eV": {"+2": 1.24, "+1": 1.67, "0": 2.68, "-1": 4.77, "-2": 7.53}, "formation_energy_with_fermi_level_in_mid_gap_eV": 2.68, "growth_for_these_energies": {"favours_the_defect": "most", "chemical_potentials_from_elements_at_0_K_eV": {"Re": -0.13, "Al": -0.83}, "in_equilibrium_with": ["the phases into which the crystal would decompose, in its place", "solid Re₂P from the Materials Project", "solid Re₃P₄ from the Materials Project", "solid AlP from the Materials Project"]}, "unpaired_electrons": {"+2": 2, "+1": 1, "0": 0, "-1": 1}, "capture_of_a_carrier": {"charge_before": 1, "captures": "electron", "zero_phonon_line_eV": 1.39, "relaxation_energy_eV": 0.11, "mean_phonon_energy_meV": null, "huang_rhys_factor": null, "classical_barrier_to_nonradiative_capture_eV": null, "emission_peak_if_radiative_eV": 1.28, "emission_width_at_300_K_eV": 0.18}}, "bader_charges": {"method": "Bader's partition of r²SCAN's density in our DFT code, on VASP's structures and spins, in units of e. They are usually much smaller than formal charges.", "by_the_cell's_charge": {"+2": {"guest": 0.74, "atom_that_it_replaces": 2.2, "nearest_neighbours": [{"element": "P", "count": 4, "mean_charge": -1.27, "in_the_perfect_crystal": -1.89}]}, "+1": {"guest": 0.67, "atom_that_it_replaces": 2.2, "nearest_neighbours": [{"element": "P", "count": 4, "mean_charge": -1.37, "in_the_perfect_crystal": -1.89}]}, "0": {"guest": 0.57, "atom_that_it_replaces": 2.2, "nearest_neighbours": [{"element": "P", "count": 4, "mean_charge": -1.43, "in_the_perfect_crystal": -1.89}]}, "−1": {"guest": 0.46, "atom_that_it_replaces": 2.2, "nearest_neighbours": [{"element": "P", "count": 4, "mean_charge": -1.51, "in_the_perfect_crystal": -1.89}]}}}, "second_code": {"method": "Our DFT code repeated the stable states in r²SCAN as single points on VASP's structures and spins, with its own PAW files and its own energies of the elements. It then searched each for a lower electronic state, with the spin free and the atoms held. The structures, the band edges, any change in a larger supercell and any hydrogen-like estimate are taken from the first calculation, so those aren't checked.", "levels_above_valence_band": {"(+2/+1)": {"VASP_eV": 0.42, "dft_eV": 0.44, "difference_as_percent_of_the_gap": 0.5}, "(+1/0)": {"VASP_eV": 1.01, "dft_eV": 1.02, "difference_as_percent_of_the_gap": 0.4}, "(0/−1)": {"VASP_eV": 2.1, "dft_eV": 2.09, "difference_as_percent_of_the_gap": -0.1}}, "formation_energy_from_the_elements_in_mid_gap": {"VASP_eV": 3.4, "dft_eV": 3.38, "difference_as_percent": -0.5}, "search_by_charge": {"+2": "It found no state more than 0.05 eV lower.", "+1": "It found no state more than 0.05 eV lower.", "0": "It found no state more than 0.05 eV lower.", "−1": "It found no state more than 0.05 eV lower."}}, "g0w0": {"method": "Our DFT code ran G₀W₀ from r²SCAN, without spin–orbit coupling, on the host's own cell, with a k-mesh of 3×3×3, and on the defect's closed shells, with the supercell's 48 sites and one k-point. A closed shell's quasiparticle gives the level with the atoms held, and our own code corrects that for the cell's size, taking its charge as a point. VASP's energy of the relaxation that follows is added where an electron leaves, and subtracted where one arrives. A level that takes several electrons at once is the mean of its steps. These levels weren't converged in the cell's size or checked against measurements, and a d or f level can depend strongly on the functional from which G₀W₀ starts.", "host's_gap_eV": 2.68, "levels": {"(+1/0)": {"r²SCAN's_level_as_percent_of_HSE06's_gap": 42, "G₀W₀'s_level_above_its_valence_band_eV": 1.13, "as_percent_of_its_gap": 42, "steps": [{"from_charge": 0, "to_charge": 1, "G₀W₀'s_level_with_the_atoms_held_eV": 1.02, "r²SCAN's_relaxation_energy_eV": 0.1}]}, "(0/−1)": {"r²SCAN's_level_as_percent_of_HSE06's_gap": 87, "G₀W₀'s_level_above_its_valence_band_eV": 2.22, "as_percent_of_its_gap": 83, "steps": [{"from_charge": 0, "to_charge": -1, "G₀W₀'s_level_with_the_atoms_held_eV": 2.35, "r²SCAN's_relaxation_energy_eV": 0.14, "change_in_a_larger_supercell_eV": 0.01}]}}}}, "HSE06": {"method": {"name": "HSE06 supercell at one k-point, with the atoms relaxed from where r²SCAN left them after a search in PBEsol, and corrected for its size, with r²SCAN's changes of energy in a larger supercell of 96 atoms", "program": "Our DFT code, after the semilocal runs in VASP 6.6.1, with our own scripts for the search, the relaxations and the size correction", "known_error": "As it's run here, against 33 measured levels of 4d and 5d metals on a site (21 in Si or Ge), this method was 0.12 eV off on average, or 10% of the gap (32% at worst), and mostly too high, where guessing mid-gap is 26% off. Any that it didn't find in the gap (6) count as at its edge. That passed our mark. The tests of the method as it's run here weren't blind: the calculation, and our rules for which values count, were refined after results on those cases had been seen, though nothing was fitted to them."}, "values": {"host_band_gap_eV": 2.4, "stable_charges": [2, 1, 0, -1], "transition_levels": [{"charges": "+2/+1", "above_valence_band_eV": 0.27, "below_conduction_band_eV": 2.13}, {"charges": "+1/0", "above_valence_band_eV": 0.93, "below_conduction_band_eV": 1.47}, {"charges": "0/-1", "above_valence_band_eV": 2.05, "below_conduction_band_eV": 0.35}], "capture_of_a_carrier": {"charge_before": 1, "captures": "electron", "zero_phonon_line_eV": 1.47, "relaxation_energy_eV": 0.11, "mean_phonon_energy_meV": null, "huang_rhys_factor": null, "classical_barrier_to_nonradiative_capture_eV": null, "emission_peak_if_radiative_eV": 1.36, "emission_width_at_300_K_eV": 0.18}}}, "DD-RSH-CAM": {"method": {"name": "DD-RSH-CAM supercell at one k-point, with the atoms relaxed from where r²SCAN left them after a search in PBEsol, and corrected for its size, with r²SCAN's changes of energy in a larger supercell of 96 atoms", "program": "Our DFT code, after the semilocal runs in VASP 6.6.1, with our own scripts for the search, the relaxations and the size correction", "known_error": "As it's run here, against 31 measured levels of 4d and 5d metals on a site (21 in Si or Ge), this method was 0.17 eV off on average, or 13% of the gap (32% at worst), and mostly too high, where guessing mid-gap is 25% off. Any that it didn't find in the gap (6) count as at its edge. That passed our mark. It gave no value for 2 more. The tests of the method as it's run here weren't blind: the calculation, and our rules for which values count, were refined after results on those cases had been seen, though nothing was fitted to them."}, "values": {"host_band_gap_eV": 2.55, "stable_charges": [2, 1, 0, -1], "transition_levels": [{"charges": "+2/+1", "above_valence_band_eV": 0.37, "below_conduction_band_eV": 2.18}, {"charges": "+1/0", "above_valence_band_eV": 1.01, "below_conduction_band_eV": 1.54}, {"charges": "0/-1", "above_valence_band_eV": 2.14, "below_conduction_band_eV": 0.41}], "capture_of_a_carrier": {"charge_before": 1, "captures": "electron", "zero_phonon_line_eV": 1.54, "relaxation_energy_eV": 0.11, "mean_phonon_energy_meV": null, "huang_rhys_factor": null, "classical_barrier_to_nonradiative_capture_eV": null, "emission_peak_if_radiative_eV": 1.43, "emission_width_at_300_K_eV": 0.18}}}}, "formation_energy_from_the_elements_in_mid_gap": {"about": "The guest comes from its element at 0 K, and any atom that it replaces returns to its own, so no compound limits their chemical potentials. The Fermi level is in the middle of HSE06's gap, and each method has its own lowest charge there. The elements have r²SCAN's structures and magnetic orders in each method, but for weak moments and moves worth under 0.05 eV, and any change that r²SCAN found in a larger supercell is added in each. Unless it's noted otherwise, the r²SCAN and rev-vdW-DF2 values are VASP's, shifted by our DFT code's difference from it on single points in r²SCAN. The HSE06 value comes from the same code and supercells as its levels, with no dispersion forces. The rev-vdW-DF2 value comes from single points in VASP on r²SCAN's structures and spins, at each charge within 0.5 eV of the lowest in r²SCAN. HSE06's and rev-vdW-DF2's formation energies haven't been checked against measurements. HSE06's value rests on elemental Re, and a hybrid is poorly suited to a metal with partly filled d bands.", "r²SCAN": {"program": "VASP, shifted towards our DFT code", "charge": 0, "energy_eV": 3.38}, "HSE06": {"program": "our DFT code", "charge": 0, "energy_eV": 3.4, "by_charge_with_fermi_level_at_valence_band_top_eV": {"+2": 2.2, "+1": 2.48, "0": 3.4, "−1": 5.46}}, "rev-vdW-DF2": {"program": "VASP, shifted towards our DFT code", "charge": 0, "energy_eV": 3.49}, "agreement": {"on_the_sign": "they agree", "spread_eV": 0.11, "spread_as_percent_of_the_mean_size": 3}}, "explaining_quantities": {"about": "These are for the first supercell, and the charges that came out stable, except those whose energy is only an estimate. Each functional relaxes from the last one's structure, and stops once it's predicted to gain under 8 meV more (16 in r²SCAN, after its first step), so distances may be a few hundredths of an Å off its own minimum, or still the last one's. One k-point can split bonds that should be equal, by as much as 6% for a soft centre in a narrow gap, and so a splitting of that size doesn't show a real distortion. A guest's move off its site may be false too. Orbitals are Kohn–Sham ones at the supercell's one k-point, which misses the band edges, and count from that functional's own valence-band top with no correction for the cell's charge, so they aren't transition levels. The nearest atoms needn't all be bonded.", "host_band_edges_on_r²SCAN's_structure_with_the_mean_potentials_aligned": {"r²SCAN": {"valence_band_top_eV": 0.0, "conduction_band_bottom_eV": 2.06}, "HSE06": {"valence_band_top_eV": -0.28, "conduction_band_bottom_eV": 2.12}}, "host_static_permittivity_in_r²SCAN_principal_values": [10.2, 10.2, 10.2], "r²SCAN": {"moments_and_shares": "within VASP's atomic spheres", "nearest_atoms_of_the_replaced_atom_Å": {"P": [2.38, 2.38, 2.38, 2.38]}, "by_charge": {"+2": {"nearest_atoms_Å": {"P": [2.32, 2.32, 2.32, 2.32]}, "guest_off_its_site_Å": 0.01, "largest_move_of_a_host_atom_Å": 0.08, "the_cell's_moment_μB": 2, "moment_on_the_guest_μB": 1.33, "highest_filled_orbital": {"eV": -0.15, "percent_on_the_guest": 41}, "lowest_empty_orbital": {"eV": 0.59, "percent_on_the_guest": 76}}, "+1": {"nearest_atoms_Å": {"P": [2.32, 2.33, 2.33, 2.33]}, "guest_off_its_site_Å": 0.01, "largest_move_of_a_host_atom_Å": 0.07, "the_cell's_moment_μB": 1, "moment_on_the_guest_μB": 0.66, "highest_filled_orbital": {"eV": 0.48, "percent_on_the_guest": 76}, "lowest_empty_orbital": {"eV": 0.91, "percent_on_the_guest": 67}}, "0": {"nearest_atoms_Å": {"P": [2.32, 2.32, 2.33, 2.33]}, "guest_off_its_site_Å": 0.01, "largest_move_of_a_host_atom_Å": 0.06, "the_cell's_moment_μB": 0, "highest_filled_orbital": {"eV": 0.85, "percent_on_the_guest": 67}, "lowest_empty_orbital": {"eV": 1.74, "percent_on_the_guest": 64}}, "-1": {"nearest_atoms_Å": {"P": [2.33, 2.33, 2.34, 2.34]}, "guest_off_its_site_Å": 0.04, "largest_move_of_a_host_atom_Å": 0.09, "the_cell's_moment_μB": 1, "moment_on_the_guest_μB": 0.48, "highest_filled_orbital": {"eV": 1.61, "percent_on_the_guest": 65}, "lowest_empty_orbital": {"eV": 2.14, "percent_on_the_guest": 60}}}}, "HSE06": {"moments_and_shares": "Hirshfeld's and Voronoi's, in our DFT code", "nearest_atoms_of_the_replaced_atom_Å": {"P": [2.38, 2.38, 2.38, 2.38]}, "by_charge": {"+2": {"nearest_atoms_Å": {"P": [2.3, 2.3, 2.3, 2.3]}, "guest_off_its_site_Å": 0.02, "largest_move_of_a_host_atom_Å": 0.1, "the_cell's_moment_μB": 2, "moment_on_the_guest_μB": 1.25, "highest_filled_orbital": {"eV": -0.2, "percent_on_the_guest": 21}, "lowest_empty_orbital": {"eV": 1.07, "percent_on_the_guest": 50}}, "+1": {"nearest_atoms_Å": {"P": [2.31, 2.31, 2.31, 2.32]}, "guest_off_its_site_Å": 0.01, "largest_move_of_a_host_atom_Å": 0.08, "the_cell's_moment_μB": 1, "moment_on_the_guest_μB": 0.63, "highest_filled_orbital": {"eV": 0.26, "percent_on_the_guest": 46}, "lowest_empty_orbital": {"eV": 1.42, "percent_on_the_guest": 45}}, "0": {"nearest_atoms_Å": {"P": [2.31, 2.31, 2.32, 2.32]}, "guest_off_its_site_Å": 0.01, "largest_move_of_a_host_atom_Å": 0.08, "the_cell's_moment_μB": 0, "highest_filled_orbital": {"eV": 0.73, "percent_on_the_guest": 42}, "lowest_empty_orbital": {"eV": 2.19, "percent_on_the_guest": 32}}, "-1": {"nearest_atoms_Å": {"P": [2.32, 2.32, 2.33, 2.33]}, "guest_off_its_site_Å": 0.04, "largest_move_of_a_host_atom_Å": 0.1, "the_cell's_moment_μB": 1, "moment_on_the_guest_μB": 0.52, "highest_filled_orbital": {"eV": 1.6, "percent_on_the_guest": 36}, "lowest_empty_orbital": {"eV": 2.59, "percent_on_the_guest": 24}}}}, "DD-RSH-CAM": {"moments_and_shares": "Hirshfeld's and Voronoi's, in our DFT code", "nearest_atoms_of_the_replaced_atom_Å": {"P": [2.38, 2.38, 2.38, 2.38]}, "by_charge": {"+2": {"nearest_atoms_Å": {"P": [2.3, 2.3, 2.31, 2.31]}, "guest_off_its_site_Å": 0.02, "largest_move_of_a_host_atom_Å": 0.09, "the_cell's_moment_μB": 2, "moment_on_the_guest_μB": 1.36, "highest_filled_orbital": {"eV": -0.29, "percent_on_the_guest": 16}, "lowest_empty_orbital": {"eV": 1.36, "percent_on_the_guest": 50}}, "+1": {"nearest_atoms_Å": {"P": [2.31, 2.31, 2.31, 2.31]}, "guest_off_its_site_Å": 0.01, "largest_move_of_a_host_atom_Å": 0.08, "the_cell's_moment_μB": 1, "moment_on_the_guest_μB": 0.67, "highest_filled_orbital": {"eV": 0.16, "percent_on_the_guest": 44}, "lowest_empty_orbital": {"eV": 1.68, "percent_on_the_guest": 44}}, "0": {"nearest_atoms_Å": {"P": [2.31, 2.31, 2.32, 2.32]}, "guest_off_its_site_Å": 0.01, "largest_move_of_a_host_atom_Å": 0.08, "the_cell's_moment_μB": 0, "highest_filled_orbital": {"eV": 0.63, "percent_on_the_guest": 40}, "lowest_empty_orbital": {"eV": 2.4, "percent_on_the_guest": 31}}, "-1": {"nearest_atoms_Å": {"P": [2.32, 2.32, 2.33, 2.33]}, "guest_off_its_site_Å": 0.04, "largest_move_of_a_host_atom_Å": 0.1, "the_cell's_moment_μB": 1, "moment_on_the_guest_μB": 0.54, "highest_filled_orbital": {"eV": 1.55, "percent_on_the_guest": 35}, "lowest_empty_orbital": {"eV": 2.79, "percent_on_the_guest": 21}}}}}, "structure": {"host": {"relaxed_in": "r²SCAN", "relaxed_by": "our DFT code", "cell": {"a": 5.579}, "sites": [["In", "1a", 0, 0, 0], ["Al", "3c", 0, 0.5, 0.5], ["P", "4e", 0.261, 0.261, 0.261]], "starting_structure": "an ordered model of a disordered alloy, made by putting other elements into a structure from the Materials Project or the Crystallography Open Database and relaxing it with the learned potential PET-OMat"}, "defect_in_r²SCAN": {"supercell_vectors_Å": [[-5.579, -5.579, 5.579], [-5.579, 5.579, 5.579], [-5.579, 0.0, -11.159]], "the_16_nearest_atoms_from_the_guest_by_charge_Å": {"+2": [["P", 1.41, -1.3, -1.3], ["P", 1.43, 1.29, 1.29], ["P", -1.42, 1.3, -1.3], ["P", -1.41, -1.3, 1.3], ["Al", -2.8, -2.81, -0.06], ["In", -0.03, 2.81, 2.81], ["In", 0.07, -2.82, 2.8], ["Al", -2.81, 0.05, 2.82], ["Al", 2.81, -2.81, 0.05], ["In", 0.04, 2.8, -2.82], ["Al", -2.82, 2.81, 0.04], ["Al", -2.82, -0.06, -2.82], ["Al", 2.81, 0.05, -2.82], ["Al", 2.83, -0.06, 2.81], ["In", -0.06, -2.82, -2.82], ["Al", 2.83, 2.82, -0.05]], "+1": [["P", 1.44, 1.29, 1.29], ["P", -1.43, 1.29, -1.3], ["P", 1.43, -1.3, -1.3], ["P", -1.43, -1.3, 1.3], ["In", -0.02, 2.79, 2.79], ["In", 0.04, -2.8, 2.79], ["In", 0.03, 2.79, -2.8], ["In", -0.03, -2.8, -2.8], ["Al", -2.8, -2.8, -0.03], ["Al", -2.79, 0.02, 2.81], ["Al", 2.8, -2.8, 0.03], ["Al", -2.8, -0.04, -2.8], ["Al", -2.8, 2.81, 0.02], ["Al", 2.81, -0.03, 2.8], ["Al", 2.8, 0.03, -2.81], ["Al", 2.81, 2.81, -0.03]], "0": [["P", 1.43, 1.29, 1.3], ["P", -1.41, 1.31, -1.3], ["P", 1.44, -1.3, -1.3], ["P", -1.42, -1.3, 1.31], ["Al", -2.78, -2.79, -0.01], ["In", 0.02, 2.79, 2.78], ["Al", -2.78, -0.01, -2.79], ["In", 0.01, -2.79, -2.79], ["Al", -2.78, 2.8, 0.01], ["In", 0.01, -2.8, 2.79], ["Al", -2.79, 0.02, 2.8], ["In", 0.01, 2.79, -2.79], ["Al", 2.8, -2.79, 0.01], ["Al", 2.8, -0.01, 2.79], ["Al", 2.8, 2.8, -0.01], ["Al", 2.8, 0.02, -2.8]], "-1": [["P", 1.45, 1.31, 1.27], ["P", -1.45, 1.31, -1.26], ["P", 1.48, -1.25, -1.3], ["P", -1.49, -1.25, 1.3], ["In", -0.02, -2.72, 2.75], ["In", 0.02, -2.72, -2.75], ["In", 0.03, 2.78, 2.74], ["In", -0.03, 2.78, -2.75], ["Al", 2.81, -2.75, -0.02], ["Al", -2.82, -2.75, 0.02], ["Al", -2.8, 0.04, -2.77], ["Al", 2.8, 0.04, 2.77], ["Al", 2.82, 0.03, -2.78], ["Al", 2.8, 2.81, 0.0], ["Al", -2.82, 0.03, 2.79], ["Al", -2.8, 2.81, 0.0]]}}}, "notes": {"on all the methods": ["Charges from +4 to −4 were calculated, in a supercell of 48 atoms whose images lie 9.7 Å apart. There, at one mean-value k-point, away from Γ, VASP relaxed 71 defect structures with PBEsol, and then, with r²SCAN, the best at each charge that the defect held. A relaxation stops, often at its first step in the second functional, once it is predicted to gain under 4 meV more in the first or 8 meV in the second (16 after its first step), and that gain is counted. One that runs out of steps may have up to 50 meV left. The size correction (after Kumagai and Oba) uses a static permittivity of 10.2. Of the structures in PBEsol, 32 began from random distortions, at charges of +3, +2, +1, 0, −1 and −2. Where PBEsol left other forms near the best there, the lowest few were relaxed in r²SCAN too. That stage found no clearly lower state that is counted.", "Only the nearest neighbours are listed, so longer bonds may be left out.", "Every value leaves out spin–orbit coupling, which in r²SCAN narrows the host's gap by 0.04 eV (2%). It is strong in the 5d shell of Re, so any level or spin that involves that shell is less sure.", "The host was relaxed with its symmetry kept. On a coarser k-mesh that both codes took, VASP's gap with the supercell's PAW files differs from our DFT code's in HSE06 by +0.001 eV (+0.1%), and in DD-RSH-CAM by +0.004 eV (+0.1%).", "DD-RSH-CAM's share of exact exchange comes from the electronic permittivity in r²SCAN, and wasn't made self-consistent. Fitted to the screening in the random-phase approximation on r²SCAN's bands, its inverse range is 1.23 Å⁻¹.", "The search can still miss a lower structure. In 91 settled defects of a random sample, twelve further random starting structures at each charge that they held lowered the least energy at some Fermi level by over 0.1 eV in 11, in r²SCAN's first supercell. The median of those falls was 0.4 eV (17% of the gap), and the largest 1.9 eV. Counting unstable charges too, 27 of 424 states fell by over 0.1 eV. This record's values include no such further random structures.", "To scale any error here, 0.1 eV is 4.2% of this crystal's gap in HSE06. The tests and other runs of ours that the methods' notes cite mostly used earlier builds of the programs."], "on r²SCAN": ["Aligned by the mean electrostatic potential, HSE06's valence-band top lies 0.28 eV below r²SCAN's, and its conduction-band bottom 0.06 eV above r²SCAN's, whose gap is 2.06 eV with the supercell's settings. Unless it is said below, a deep level stays put while those edges move, so its depth changes by that edge's shift.", "With r²SCAN, VASP also relaxed the states that are stable or nearly so in a larger supercell, of 96 atoms whose images lie 13.7 Å apart, and corrected them likewise. That changed their energies by −0.10 eV at +2, −0.06 eV at +1, −0.06 eV at 0 and −0.06 eV at −1. The results include those changes, while the structures and the relaxation that follows a capture are the first cell's. Any other charge takes the change of the nearest one that was repeated. Counting from the valence-band top, the first cell alone gave (+2/+1) at 0.38 eV; (+1/0) at 1.01 eV; (0/−1) at 2.09 eV.", "At a charge of +2, with two unpaired electrons and 82% of the atoms' spin on one Re, it has 4 P at 2.32 Å, where Al had 4 P at 2.38 Å. At a charge of +1, with one unpaired electron and 78% of the atoms' spin on one Re, it has 4 P at 2.33 Å, where Al had 4 P at 2.38 Å. At a charge of 0, it has 4 P at 2.33 Å, where Al had 4 P at 2.38 Å. At a charge of −1, with one unpaired electron and 77% of the atoms' spin on one Re, it has 4 P at 2.33 Å, where Al had 4 P at 2.38 Å.", "These energies put the crystal 12 meV per atom above its competing phases of other formulas, which is within the functional's error, so it is taken as level with them, which narrows the chemical potentials' range or fixes them.", "At a charge of +1 the defect can capture an electron from the conduction-band bottom, which frees 1.39 eV. The atoms then move, by 0.9 amu^½ Å in mass-weighted distance, and give 0.11 eV to phonons, so the emission peaks at 1.28 eV. Of that relaxation, 0.05 eV is the correction for the cell's size, mostly for the ions' polarisation beyond it. The motion and its forces are only those within the cell. They relax too little within the cell for the phonons' energy to be told from noise, but by a classical estimate the band is 0.18 eV wide at half its height at 300 K. As it came, that energy is 35 meV, for a Huang–Rhys factor of 3.2, which is only for information. The two states' parabolas cross 3.6 eV up, which is the classical barrier to capture without light. Any error in HSE06's gap passes into these energies. This isn't the light of a transition within Re's own d or f shells, which wasn't calculated. With so little relaxation the barrier can't be told from noise either. In our tests of an earlier version of this method in GaN, emission peaks were 0.15 to 0.9 eV too low, or 4 to 26% of its gap.", "Where Re has a partly filled d or f shell, its levels are less sure, since r²SCAN misplaces such a shell.", "With the Fermi level at the valence-band top, the formation energy is 2.54 eV at a charge of +4, 10.77 eV at −3 and 14.17 eV at −4. By these runs those charges are never stable, and in a larger cell the defect may not keep them.", "HSE06 often makes so wide a gap too narrow, by a few tenths of an eV or, in the widest, by over 2 eV, so levels may lie further from one edge or both than is given, and one just inside the true gap may be missed. The edges' error also passes into the formation energies of charged states, and of those with a shallow or localised carrier.", "The chemical potentials rest on energies at 0 K in r²SCAN, by our DFT code, of the elements, the host and any competing phases, each relaxed within its symmetry and searched for lower magnetic states in small cells. Those phases were picked from lists of known and predicted crystals by earlier calculations and learned potentials' estimates, so one may have been missed. Unmeasured cells that seem to be only the host with a little of the guest weren't counted."], "on HSE06": ["Our DFT code then relaxed the perfect cell and twelve of the defect's structures in HSE06, on the same lattice. The perfect cell's atoms moved by up to 0.01 Å, which gained 0.00 eV, and the defect's structures were given the same moves beforehand. The valence-band top and the gap of 2.40 eV are HSE06's by our DFT code for the crystal's own cell, whose atoms were relaxed likewise, but on a k-mesh and with its symmetry kept. That hardly changed the gap.", "At each structure's end our DFT code searched for a lower electronic state, with the net spin free. The atoms were held in that search, so it can miss a state that is lower only once they have moved. For the states that count it found none more than 0.03 eV lower.", "With r²SCAN, VASP also relaxed the states that are stable or nearly so in a larger supercell, of 96 atoms whose images lie 13.7 Å apart, and corrected them likewise. That changed their energies by −0.10 eV at +2, −0.06 eV at +1, −0.06 eV at 0 and −0.06 eV at −1. HSE06 wasn't run in that cell, and its energies at those charges are given the same changes. Any other charge takes the change of the nearest one that was repeated.", "As the Fermi level rises through the gap, the defect's charge goes from +2 to +1, then 0, then −1. (+2/+1) lies 0.27 eV above the valence-band top and 2.13 eV below the conduction-band bottom. (+1/0) lies 0.93 eV above the valence-band top and 1.47 eV below the conduction-band bottom. (0/−1) lies 2.05 eV above the valence-band top and 0.35 eV below the conduction-band bottom.", "Counting from the valence-band top, the study from r²SCAN's energies, in the same gap, has (+2/+1) at 0.42 eV; (+1/0) at 1.01 eV; (0/−1) at 2.10 eV.", "At a charge of +2, with two unpaired electrons and 63% of the atoms' spin on one Re, it has 4 P at 2.30 Å, where Al had 4 P at 2.38 Å. At a charge of +1, with one unpaired electron and 63% of the atoms' spin on one Re, it has 4 P at 2.31 Å, where Al had 4 P at 2.38 Å. At a charge of 0, it has 4 P at 2.32 Å, where Al had 4 P at 2.38 Å. At a charge of −1, with one unpaired electron and 52% of the atoms' spin on one Re, it has 4 P at 2.32 Å, where Al had 4 P at 2.38 Å.", "The defect's own relaxation in HSE06 gained 0.02 eV at +4, 0.01 eV at +3, 0.01 eV at +2, 0.01 eV at +1, 0.01 eV at 0, 0.01 eV at −1, 0.01 eV at −2, 0.01 eV at −3 and 0.03 eV at −4.", "At a charge of +1 the defect can capture an electron from the conduction-band bottom, which frees 1.47 eV. The atoms then move, by 0.9 amu^½ Å in mass-weighted distance, and give 0.11 eV to phonons, so the emission peaks at 1.36 eV. Of that relaxation, 0.05 eV is the correction for the cell's size, mostly for the ions' polarisation beyond it. The motion and its forces are only those within the cell. They relax too little within the cell for the phonons' energy to be told from noise, but by a classical estimate the band is 0.18 eV wide at half its height at 300 K. As it came, that energy is 38 meV, for a Huang–Rhys factor of 3.0, which is only for information. The two states' parabolas cross 4.1 eV up, which is the classical barrier to capture without light. Any error in HSE06's gap passes into these energies. This isn't the light of a transition within Re's own d or f shells, which wasn't calculated. With so little relaxation the barrier can't be told from noise either. This hybrid's light, as it's calculated here, wasn't checked against measurement.", "Where Re has a partly filled d or f shell, its levels are less sure, since its starting structures and spins come from semilocal functionals, and a hybrid too can misplace such a shell. That near the valence-band top, and at so high a charge, (+2/+1) may not lie in the gap at all, given the error of the correction for the cell's size.", "HSE06 often makes so wide a gap too narrow, by a few tenths of an eV or, in the widest, by over 2 eV, so levels may lie further from one edge or both than is given, and one just inside the true gap may be missed."], "on DD-RSH-CAM": ["Our DFT code then relaxed the perfect cell and twelve of the defect's structures in DD-RSH-CAM, on the same lattice. The perfect cell's atoms hardly moved. The valence-band top and the gap of 2.55 eV are DD-RSH-CAM's by our DFT code for the crystal's own cell, whose atoms were relaxed likewise, but on a k-mesh and with its symmetry kept. That hardly changed the gap. DD-RSH-CAM's share of exact exchange falls from 100% at short range to 13% at long range, which is the inverse of the crystal's electronic permittivity, and is half way between at 0.4 Å.", "At each structure's end our DFT code searched for a lower electronic state, with the net spin free. The atoms were held in that search, so it can miss a state that is lower only once they have moved. For the states that count it found none more than 0.03 eV lower.", "With r²SCAN, VASP also relaxed the states that are stable or nearly so in a larger supercell, of 96 atoms whose images lie 13.7 Å apart, and corrected them likewise. That changed their energies by −0.10 eV at +2, −0.06 eV at +1, −0.06 eV at 0 and −0.06 eV at −1. DD-RSH-CAM wasn't run in that cell, and its energies at those charges are given the same changes. Any other charge takes the change of the nearest one that was repeated.", "As the Fermi level rises through the gap, the defect's charge goes from +2 to +1, then 0, then −1. (+2/+1) lies 0.37 eV above the valence-band top and 2.18 eV below the conduction-band bottom. (+1/0) lies 1.01 eV above the valence-band top and 1.54 eV below the conduction-band bottom. (0/−1) lies 2.14 eV above the valence-band top and 0.41 eV below the conduction-band bottom.", "Counting from the valence-band top, the study from r²SCAN's energies, in HSE06's gap of 2.4 eV, has (+2/+1) at 0.42 eV; (+1/0) at 1.01 eV; (0/−1) at 2.10 eV. That puts (+2/+1) 1.98 eV, (+1/0) 1.39 eV and (0/−1) 0.31 eV below HSE06's conduction-band bottom.", "At a charge of +2, with two unpaired electrons and 68% of the atoms' spin on one Re, it has 4 P at 2.30 Å, where Al had 4 P at 2.38 Å. At a charge of +1, with one unpaired electron and 67% of the atoms' spin on one Re, it has 4 P at 2.31 Å, where Al had 4 P at 2.38 Å. At a charge of 0, it has 4 P at 2.31 Å, where Al had 4 P at 2.38 Å. At a charge of −1, with one unpaired electron and 54% of the atoms' spin on one Re, it has 4 P at 2.32 Å, where Al had 4 P at 2.38 Å.", "The defect's own relaxation in DD-RSH-CAM gained 0.02 eV at +4, 0.01 eV at +3, 0.01 eV at +2, 0.01 eV at +1, 0.01 eV at 0, 0.00 eV at −1, 0.01 eV at −2, 0.01 eV at −3 and 0.03 eV at −4.", "At a charge of +1 the defect can capture an electron from the conduction-band bottom, which frees 1.54 eV. The atoms then move, by 0.9 amu^½ Å in mass-weighted distance, and give 0.11 eV to phonons, so the emission peaks at 1.43 eV. Of that relaxation, 0.05 eV is the correction for the cell's size, mostly for the ions' polarisation beyond it. The motion and its forces are only those within the cell. They relax too little within the cell for the phonons' energy to be told from noise, but by a classical estimate the band is 0.18 eV wide at half its height at 300 K. As it came, that energy is 38 meV, for a Huang–Rhys factor of 3.0, which is only for information. The two states' parabolas cross 4.5 eV up, which is the classical barrier to capture without light. Any error in DD-RSH-CAM's gap passes into these energies. This isn't the light of a transition within Re's own d or f shells, which wasn't calculated. With so little relaxation the barrier can't be told from noise either. This hybrid's light, as it's calculated here, wasn't checked against measurement.", "Where Re has a partly filled d or f shell, its levels are less sure, since its starting structures and spins come from semilocal functionals, and a hybrid too can misplace such a shell."]}, "run_times": ["HSE06 single point, with a search for lower states, in our DFT code, 2 runs (48 atoms): 66 to 87 s each on 8 vCPUs (AMD EPYC, Intel Xeon).", "HSE06 relaxation, with a search for lower states, in our DFT code, 13 runs (48 atoms): 46 to 1,327 s each on 8 vCPUs (AMD EPYC, Intel Xeon).", "HSE06 band edges of the host in our DFT code (8 atoms): 6 s on 16 vCPUs (AMD EPYC).", "HSE06 relaxation of the host's own cell in our DFT code (8 atoms): 13 s on 8 vCPUs (AMD EPYC).", "HSE06 band edges of the host in our DFT code (8 atoms): 20 s on 8 vCPUs (Intel Xeon).", "DD-RSH-CAM single point, with a search for lower states, in our DFT code, 2 runs (48 atoms): 85 to 91 s each on 8 vCPUs (AMD EPYC, Intel Xeon).", "DD-RSH-CAM relaxation, with a search for lower states, in our DFT code, 13 runs (48 atoms): 46 to 1,716 s each on 8 vCPUs (AMD EPYC, Intel Xeon).", "DD-RSH-CAM band edges of the host in our DFT code (8 atoms): 7 s on 16 vCPUs (AMD EPYC).", "DD-RSH-CAM relaxation of the host's own cell in our DFT code (8 atoms): 36 s on 8 vCPUs (Intel Xeon).", "DD-RSH-CAM band edges of the host in our DFT code (8 atoms): 10 s on 8 vCPUs (AMD EPYC).", "HSE06 single point of a reference in our DFT code, 2 runs (1 to 2 atoms): 9 to 20 s each on 8 vCPUs (AMD EPYC).", "r²SCAN single point, with a search for lower states, in our DFT code, 5 runs (48 atoms): 23 to 68 s each on 8 vCPUs (AMD EPYC, Intel Xeon).", "r²SCAN single point of a reference in our DFT code, 2 runs (1 to 2 atoms): 3 to 13 s each on 8 vCPUs (AMD EPYC, Intel Xeon).", "G₀W₀ of the host in our DFT code (8 atoms): 8 s on 16 vCPUs (Intel Xeon).", "G₀W₀ of a doped supercell in our DFT code (48 atoms): 32 s on 16 vCPUs (AMD EPYC)."]}